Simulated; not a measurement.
{"formula": "CsNa2PSe4", "space_group": "I-42m", "property": "Bader charges", "method": {"name": "r²SCAN+rVV10, with Bader's analysis of the density", "program": "our DFT code", "known_error": "In our tests on over 100 crystals, our DFT code's and VASP's mean charges of an element differed by 0.01 e in the median, and by about 0.3 e at most, in perchlorates, where our DFT code's match a calculation with all the electrons."}, "notes": ["A Bader charge is not an oxidation state: in a salt it's usually smaller, and in an alloy it also counts how the atoms share the space.", "Our own script averages the atoms' charges, and gives any maximum of the density on a bond between two like atoms of a non-metal or metalloid to those atoms.", "The remaining notes are on the crystal's structure and ground state.", "The gap in r²SCAN+rVV10 is typically 20 to 30% too narrow, by our tests."], "structure": {"cell": {"a": 7.422, "c": 8.812}, "sites": [["Cs", "2a", 0, 0, 0], ["Na", "4d", 0, 0.5, 0.25], ["P", "2b", 0, 0, 0.5], ["Se", "8i", 0.1752, 0.1752, 0.3606]], "relaxed_in": "r²SCAN+rVV10", "starting_structure": "a calculated one from the Alexandria database"}, "values": {"mean_charges_e": {"Cs": 0.77, "Na": 0.85, "P": 0.59, "Se": -0.77}, "mean_basin_volumes_Å3": {"Cs": 37.2, "Na": 11.3, "P": 15.0, "Se": 42.0}}, "ground_state": {"method": "r²SCAN+rVV10", "program": "our DFT code", "energy_above_hull_meV_per_atom": 27, "magnetic_order": "none"}, "run_times": {"this_property": ["Our DFT code, r²SCAN+rVV10 single point with Bader charges (8 atoms, 192 k-points): 39 s on 4 vCPUs (Intel Xeon)."]}}